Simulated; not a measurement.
{"formula": "In4Te3Se", "space_group": "Pmn2_1", "property": "electric field gradients and quadrupole couplings", "method": {"name": "r²SCAN+rVV10", "program": "dft", "known_error": "In our tests on 74 crystals, 83 quadrupole couplings of various elements lay typically 10% from the measured ones, and within 25% four times in five, though small ones can be far off."}, "notes": ["The gradients are for atoms at rest. Vzz is the tensor's principal value of largest size. A coupling is the size of eQVzz/h, for the isotope's tabulated quadrupole moment Q (Stone, IAEA, INDC(NDS)-0833, 2021). A site's number counts its element's sites in the structure's order.", "Spin–orbit coupling is left out, which can move the gradients at and beside In and Te. In our tests it moved some heavy elements' by next to nothing, and Bi's in Bi₂Se₃ by over half."], "caution": "Some of these results are doubtful; see the notes after them.", "structure": {"cell": {"a": 8.678, "b": 9.759, "c": 6.907}, "sites": [["In", "2a", 0, 0.1079, 0], ["In", "2a", 0, 0.8404, 0.4834], ["In", "4b", 0.1947, 0.3444, 0.4261], ["Te", "2a", 0, 0.8322, 0.8921], ["Te", "4b", 0.2295, 0.2966, 0.8866], ["Se", "2a", 0, 0.0951, 0.3802]], "relaxed_in": "r²SCAN+rVV10", "starting_structure": "a calculated one from the Alexandria database"}, "values": {"sites": {"In1": {"Vzz_1e21_V_per_m2": -3.87, "asymmetry": 0.05, "Vzz_axis": "at 68° to its shortest bond (to Se)", "isotope": "115In", "quadrupole_coupling_size_MHz": 72.3, "highest_NQR_line_MHz": 12.0}, "In2": {"Vzz_1e21_V_per_m2": 3.62, "asymmetry": 0.98, "isotope": "115In", "quadrupole_coupling_size_MHz": 67.5, "highest_NQR_line_MHz": 10.3}, "In3": {"Vzz_1e21_V_per_m2": -4.08, "asymmetry": 0.17, "Vzz_axis": "at 74° to its shortest bond (to Se)", "isotope": "115In", "quadrupole_coupling_size_MHz": 76.1, "highest_NQR_line_MHz": 12.7}, "Te1": {"Vzz_1e21_V_per_m2": -23.6, "asymmetry": 0.88}, "Te2": {"Vzz_1e21_V_per_m2": -30.1, "asymmetry": 0.34}, "Se": {"Vzz_1e21_V_per_m2": -21.4, "asymmetry": 0.63}}}, "ground_state": {"method": "r²SCAN+rVV10", "program": "dft", "energy_above_hull_meV_per_atom": 150, "magnetic_order": "none"}, "notes_on_the_results": {"notes": ["By Löwdin's projections, In1's p orbital along the axis of Vzz holds 0.59 electrons, and the two across it 0.54 each on average; In2's p orbital along the axis of Vzz holds 0.56 electrons, and the two across it 0.57 each on average; In3's p orbital along the axis of Vzz holds 0.46 electrons, and the two across it 0.38 each on average. These counts move charge from anions to cations, so they compare only between sites with like neighbours, and to about 0.03 electron. In our tests an imbalance of under 0.2 electron followed the gradient poorly.", "Where the asymmetry is near 1, Vzz's sign and axis say little.", "The remaining notes are on the crystal's structure and ground state.", "In r²SCAN+rVV10, a gap as narrow as this crystal's is often half the real one, or less."]}, "run_times": {"this_property": ["r²SCAN+rVV10 single point with electric field gradients (16 atoms, 72 k-points): 18 s on 16 vCPUs (AMD EPYC).", "r²SCAN+rVV10 single point (16 atoms, 72 k-points): 23 s on 16 vCPUs (AMD EPYC).", "Together these used 11 vCPU-minutes."]}}